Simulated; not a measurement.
{"title": "Br₂ breaking the Ge–Ge back bond of (*Ge)₂GeBr₂, on Ge(111), with one H on each top Ge atom (after 1 HBr)", "sort": "cleavage of a back bond", "process": "chemical etching, by neutral molecules or atoms in a vacuum, with no ions, light or solvent", "equation": "(*Ge)₂GeBr₂ + Br₂(g) → (*Ge)GeBr₃ + *GeBr", "notation": "A star marks an atom that is bound to the rest of the solid, a dot a dangling bond, and (g) one molecule or atom in the gas.", "surface": "Ge(111), with one H on each top Ge atom. On the reacting Ge atom, Br took the place of H. The surface had already been through (*Ge)₃GeBr + HBr(g) → (*Ge)₂GeBr₂ + *GeH. Each earlier step gave the lowest such product that a search found, whatever its barrier.", "molecules": ["Br₂, bromine"], "series": [{"series": "A molecule breaks one of a surface atom's bonds (the proton's relay: none; the surface: Ge(111), with one H on each top Ge atom; the site: 1; the bond: to *Ge (a back bond); the atom's end groups: Br₂; the atom's bonds to the solid: 2; the earlier steps: 1 × HBr)", "what_changes": "the etchant", "here": "Br₂"}, {"series": "A molecule breaks one of a surface atom's bonds (the etchant: Br₂; the proton's relay: none; the atom's end groups: Br₂; the atom's bonds to the solid: 2; the earlier steps: 1 × HBr; the kind of bond: one to the solid)", "what_changes": "the surface and its site, and where an atom has unlike bonds the one that breaks", "here": "Ge(111), with one H on each top Ge atom; site 1; (*Ge)₂GeBr₂; bond to *Ge (a back bond)"}, {"series": "A molecule breaks one of a surface atom's bonds (the etchant: Br₂; the proton's relay: none; the surface: Ge(111), with one H on each top Ge atom; the site: 1; the atom's end groups at first: Br; the kind of bond: one to the solid; the earlier steps' gas: HBr)", "what_changes": "the number of earlier steps on that atom", "here": "1, (*Ge)₂GeBr₂, bond to *Ge (a back bond)"}, {"series": "A molecule breaks one of a surface atom's bonds (the etchant: X₂; the proton's relay: none; the surface: Ge(111), with one H on each top Ge atom; the site: 1; the bond: to *Ge (a back bond); the atom's end groups: X₂; the atom's bonds to the solid: 2; the earlier steps: 1 × HX)", "what_changes": "the halogen X", "here": "Br"}], "method": {"slab": "The slab was cut from the bulk crystal, with 3 bilayers and an H-capped back. The lowest bilayer and its H are held. For this record DFT relaxed all but the 27 held atoms of the slab's 74 (Ge₅₄H₁₈Br₂), in a periodic cell of 12.00 by 12.00 Å at 120° (1.25 nm²) that is 25 Å high.", "dft": "Plane-wave PAW DFT, with a cutoff of 510 eV (around which the plane waves fade out), a 2×2 mesh of k-points shifted from Γ by 0.5 and 0.5 of a step, Gaussian smearing of 0.01 eV and a dipole correction. Each gas is one molecule in a box, at the same cutoff. Structures were converged on r²SCAN+rVV10's own forces, to 0.03 eV/Å unless a doubt says otherwise, by our optimiser, in which a learned potential only chooses the next point. Each energy is then a single point with a search for lower electronic states, magnetic ones included. The values in HSE06-D3(BJ), rev-vdW-DF2 and RPBE are such single points on r²SCAN+rVV10's structures, and not those methods' own minima or saddles. RPBE has no dispersion term, so can put a state that dispersion binds, as it does a large adsorbed molecule, far too high.", "search": "Paths were searched with the potential PET-MAD (PET-MAD-S 1.6, learned from r²SCAN without spin), with D3(BJ) added. From 2 choices of reacting atoms it relaxed 80 poses with the bonds half made, tried to climb from 3 of them to saddles, and drove the bonds from 26 other starts, and found 0 paths. A path, or another reaction altogether, may exist. Beside those counts, a second search from 25 new starts, with another learned potential, offered DFT no further path. Paths that begin after some other reaction were refused. Products with no other broken bond were also sought from every side of the bond. A further try sought open lines along which to lead the etchant to the bond, but none looked promising in PET-MAD, so DFT followed none.", "zero_point_terms": "They are harmonic, from the vibrations of 14 atoms at and around the reacting bonds, with all the others held.", "warnings": "The optimiser's points go through the program's interface for dynamics, which can warn of a trajectory's energy whenever the search jumps to an unrelated structure. A real change of electronic state at a given structure shows against its single point, and is then listed as a doubt."}, "known_errors": ["Where 17 saddles from the same search were set against experiments, mostly for small molecules on silicon and metals, r²SCAN+rVV10's energy from the gas was off by 0.38 eV on average (70% of their mean size), and too low in 16. Against seven measured activation energies of eliminations from silanes, halodisilanes and germanes in the gas, r²SCAN+rVV10 with zero-point terms was off by 0.18 eV on average (8%), and missed our mark on the changes between like reactions (0.28 eV off, or about 100% of their mean size). On those molecules ωB97M-V (7%) and CCSD(T) (5%) met our marks. The highest step of one atom's removal didn't predict the measured activation energies of eight whole etches of Si and SiO₂, and missed our mark. Three of those, all by halogens or their atoms, had a stage for which no path to a stable product was found, and the other five were off by 0.8 eV on average (about 80%).", "In a random 44 steps with a whole barrier, a harder search from another seed moved that by a mean 0.04 eV (3%), and lowered no highest saddle by over 0.05 eV, but in two it found only a barrier 0.3 or 0.5 eV (5 or 48%) higher. Of eight with a partial or stray path, it lowered one by 1.05 eV (75% of those barriers' mean). Of 11 with no barrier, it gave a saddle in one. ", "Energies are electronic ones, extrapolated to no smearing, with no zero-point, thermal or entropy terms and no spin–orbit coupling. They hold for this slab and coverage, and the slab's size wasn't varied for this case.", "A surface that earlier steps prepared may not be in its lowest form. "], "doubts": ["In this step both of the molecule's halves form new bonds. A step in which one atom is taken and the rest escapes as a radical wasn't searched, and may be easier.", "Some of these results are doubtful; see the notes after them."], "reacting_bonds": {"mechanism_searched": "The reacting Ge atom gains Br, and the Ge atom from which it parts gains Br.", "where_the_product's_search_began": "directly", "bonds_to_form": ["Ge46–Br75", "Ge37–Br76"], "bonds_to_break": ["Br75–Br76", "Ge46–Ge37"]}, "outcome": "No path for this step was found, so the barrier is unknown. The search ended thus: “The search with the potential found no path.” The product is the lowest that a separate search with the potential found, relaxed by DFT. That was the first search's, and a lower one was then found. But a freer search for the etchant's first reaction there, which has a record of its own, did find a path on which this bond parts.", "values": [{"quantity": "barrier", "definition": "No path was found.", "eV": null}, {"quantity": "reaction energy, with further reactions", "definition": "The energy of the surface after the step less that of the reactants apart. It's negative where the step releases energy. It isn't that of the equation as written, since other bonds have changed too (in the surface after the step, Ge28–Ge37 parted).", "eV": {"r²SCAN+rVV10": -0.35, "HSE06-D3(BJ)": -0.22, "rev-vdW-DF2": -0.59, "RPBE": -0.04}, "agreement": "The slab's 3 methods with dispersion agree on the sign, and span 0.37 eV, or 106% of r²SCAN+rVV10's value. RPBE, without dispersion, has the same sign as r²SCAN+rVV10.", "zero_point_term_to_add_eV": {"r²SCAN+rVV10": 0.0}}, {"quantity": "reaction energy to the lowest product found", "definition": "The same equation's energy, to the lowest product of a separate search over sites and conformers, which a learned potential proposed and DFT relaxed. No path to that product was calculated. This case's series take this value. Its route or site: directly. In it Ge37 is bonded to Br76, Ge47, Ge52 and Ge28; Ge46 is bonded to Br73, Br75, Br72 and Ge39; Br75 is bonded to Ge46; Br76 is bonded to Ge37.", "eV": {"r²SCAN+rVV10": -1.05, "HSE06-D3(BJ)": -0.99, "rev-vdW-DF2": -0.98, "RPBE": -0.31}, "agreement": "The slab's 3 methods with dispersion agree on the sign, and span 0.07 eV, or 7% of r²SCAN+rVV10's value. RPBE, without dispersion, has the same sign as r²SCAN+rVV10."}], "states": {"about": "All of these are r²SCAN+rVV10's, unless a key names another method. An atom's number is its place in the cell, and a bonded neighbour is any atom within about 1.3 times the sum of the covalent radii, which at a saddle can be a mere contact. Energies count from the surface before the step, with any arriving gas far away. Stiff vibrations are the harmonic ones above 1300 cm⁻¹, of the atoms around the reacting bonds alone. Bader's charges are left out where their basins were doubtful, and on a slab with covalent bonds between like atoms, where their signs can mislead. Löwdin's are on another scale, and are too positive by the electrons that their orbitals miss, as their mean shows. A slab's gap and edges are those of the whole thin slab at its k-points, surface states and underside included, so they aren't the material's own. Those points omit Γ, so they can overstate even the slab's gap, and serve only to compare states. Where a molecule has no bound empty level, its LUMO is a state of its box. The dipole is the whole cell's, and is positive where its positive end is on top.", "in_order": [{"state": "the surface before the step", "is": "a minimum", "lengths_Å": {"Ge46–Ge37": 2.5}, "stiff_vibrations_per_cm": [2054, 2094], "bonded_neighbours_Å": {"Ge37": "Ge47 2.43, Ge52 2.44, Ge46 2.50, Ge28 2.50", "Ge46": "Br73 2.36, Br72 2.39, Ge39 2.50, Ge37 2.50"}, "loewdin_charges_e": {"Ge37": 0.01, "Ge46": 0.4, "mean of all atoms": 0.03}, "gap_eV": {"r²SCAN+rVV10": 1.43, "HSE06-D3(BJ)": 1.81}, "band_edges_from_the_vacuum_eV": {"r²SCAN+rVV10": {"highest_filled": -5.2, "lowest_empty": -3.77}, "HSE06-D3(BJ)": {"highest_filled": -5.38, "lowest_empty": -3.56}}, "dipole_e_Å": -0.33}, {"state": "the arriving gas", "is": "a molecule of Br₂", "lengths_Å": {"Br75–Br76": 2.29}, "bonded_neighbours_Å": {"Br75": "Br76 2.29", "Br76": "Br75 2.29"}, "loewdin_charges_e": {"Br75": 0.03, "Br76": 0.03, "mean of all atoms": 0.03}, "homo_lumo_gap_eV": {"r²SCAN+rVV10": 2.65, "HSE06-D3(BJ)": 3.71}}, {"state": "the surface after the step", "is": "a minimum", "energy_eV": -0.35, "lengths_Å": {"Ge46–Br75": 2.51, "Ge37–Br76": 2.36, "Br75–Br76": 3.64, "Ge46–Ge37": 3.81}, "stiff_vibrations_per_cm": [2020, 2046], "bonded_neighbours_Å": {"Ge37": "Br76 2.36, Br75 2.52, Ge47 2.44, Ge52 2.48", "Ge46": "Br73 2.34, Br72 2.35, Br75 2.51, Ge39 2.69", "Br75": "Ge46 2.51, Ge37 2.52", "Br76": "Ge37 2.36"}, "loewdin_charges_e": {"Ge37": 0.38, "Ge46": 0.47, "Br75": 0.0, "Br76": -0.2, "mean of all atoms": 0.03}, "gap_eV": {"r²SCAN+rVV10": 0.56, "HSE06-D3(BJ)": 0.89}, "band_edges_from_the_vacuum_eV": {"r²SCAN+rVV10": {"highest_filled": -5.12, "lowest_empty": -4.56}, "HSE06-D3(BJ)": {"highest_filled": -5.26, "lowest_empty": -4.37}}, "dipole_e_Å": -0.21, "other_bonds_since_the_reactants": "Ge37–Br75 formed, and Ge28–Ge37 parted"}]}, "structures": {"about": "Positions in Å of the reacting groups and the atoms that hold them, with the vacuum along +z. The minima and saddles are r²SCAN+rVV10's. The slab is periodic in its plane, so two bonded atoms may be printed a cell apart.", "the surface before the step": "Ge28 2.04 8.05 11.71; Ge37 1.89 8.07 14.21; Ge39 3.94 4.52 14.21; Ge46 3.39 6.57 15.53; Ge47 1.97 10.40 14.90; Ge52 -0.17 6.92 14.84; Br72 2.04 5.79 17.34; Br73 4.99 7.48 17.01", "the surface after the step": "Ge28 2.01 8.10 12.07; Ge37 1.30 8.57 15.80; Ge39 3.93 4.42 14.16; Ge46 3.81 5.79 16.47; Ge47 1.89 10.80 15.00; Ge52 -0.20 6.73 15.10; Br72 2.08 5.28 17.99; Br73 5.74 5.66 17.79; Br75 3.59 8.26 16.80; Br76 0.20 9.11 17.81"}, "notes_on_the_results": {"doubts": ["By the surface after the step, Ge28–Ge37 parted too. The equation doesn't show that, and the energies include it.", "In the surface after the step Br75 bridges Ge37 and Ge46, which the equation doesn't show."]}, "run_times": ["r²SCAN+rVV10 relaxation, with the learned potential PET-MAD choosing the steps, 11 runs (72 to 76 atoms): 45 to 335 s each on 16 vCPUs (AMD EPYC, Intel Xeon).", "r²SCAN+rVV10 single point, with a search for lower electronic states, 14 runs (72 to 76 atoms): 98 to 470 s each on 16 vCPUs (AMD EPYC, Intel Xeon, Intel Xeon 6975P-C).", "search for the lowest product with the learned potential PET-MAD and D3(BJ), 2 runs (74 to 76 atoms): 135 to 146 s each on 16 vCPUs (AMD EPYC, Intel Xeon).", "r²SCAN+rVV10 relaxation of a molecule in the DFT code, with the learned potential PET-MAD choosing the steps, 2 runs (2 atoms): 9 to 11 s each on 8 vCPUs (AMD EPYC).", "r²SCAN+rVV10 single point of a molecule in the DFT code, with a search for lower electronic states, 2 runs (2 atoms): 12 to 13 s each on 8 vCPUs (AMD EPYC).", "relaxations with the learned potential PET-MAD and D3(BJ) (74 atoms): 123 s on 8 vCPUs (AMD EPYC).", "search for the step's paths with the learned potential PET-MAD and D3(BJ), 2 runs (76 atoms): 1,547 to 3,733 s each on 16 vCPUs (AMD EPYC, Intel Xeon).", "starts for a second search with the learned potential PET-MAD and D3(BJ), 2 runs (76 atoms): 216 to 275 s each on 8 vCPUs (AMD EPYC).", "searches for saddles and their ends with a learned potential, and not DFT, 2 runs (76 atoms): 118 to 120 s each on one shared H100.", "rev-vdW-DF2 single point of a molecule in the DFT code, with a search for lower electronic states (2 atoms): 9 s on 8 vCPUs (AMD EPYC).", "RPBE single point of a molecule in the DFT code, with a search for lower electronic states (2 atoms): 5 s on 8 vCPUs (AMD EPYC).", "HSE06-D3(BJ) single point of a molecule in the DFT code, with a search for lower electronic states (2 atoms): 8 s on 8 vCPUs (AMD EPYC).", "rev-vdW-DF2 single point, with a search for lower electronic states, 4 runs (74 to 76 atoms): 139 to 177 s each on 16 vCPUs (AMD EPYC, Intel Xeon).", "RPBE single point, with a search for lower electronic states, 4 runs (74 to 76 atoms): 83 to 104 s each on 16 vCPUs (AMD EPYC, Intel Xeon).", "HSE06-D3(BJ) single point, with a search for lower electronic states, 4 runs (74 to 76 atoms): 20 to 21 s each on one H100.", "r²SCAN+rVV10 force constants by finite differences in the DFT code, 6 runs (74 to 76 atoms): 1,121 to 1,677 s each on 16 vCPUs (AMD EPYC 9755, Intel Xeon 6975P-C).", "r²SCAN+rVV10 force constants by finite differences in the DFT code (2 atoms): 21 s on 8 vCPUs (AMD EPYC).", "single points on a second search's paths with the learned potential PET-MAD and D3(BJ) (76 atoms): 47 s on 4 vCPUs (AMD EPYC).", "r²SCAN+rVV10 search for saddles and their ends in the DFT code, with the learned potential PET-MAD choosing the steps (76 atoms): 6,554 s on 16 vCPUs (AMD EPYC).", "rev-vdW-DF2 single points on 3 structures in the DFT code, with a search for lower electronic states (76 atoms): 397 s on 16 vCPUs (Intel Xeon).", "RPBE single points on 3 structures in the DFT code, with a search for lower electronic states (76 atoms): 529 s on 16 vCPUs (Intel Xeon).", "HSE06-D3(BJ) single points on 3 structures in the DFT code, with a search for lower electronic states (76 atoms): 63 s on one H100.", "search for open lines to the bond with the learned potential PET-MAD and D3(BJ) (76 atoms): 719 s on 16 vCPUs (AMD EPYC).", "search for an intact product with the learned potential PET-MAD and D3(BJ) (76 atoms): 547 s on 16 vCPUs (AMD EPYC)."]}